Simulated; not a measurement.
{"formula": "C8H8Ag2N6O11Zn", "space_group": "P-1", "property": "one free layer's structure and bands, and the energy to peel it off the crystal", "method": {"name": "r²SCAN+rVV10, with HSE06 for the gap that is marked so", "program": "dft", "known_error": "In our tests its exfoliation energies lay within the wide scatter of measurements for three crystals and 35% under the one measurement for a fourth, the gaps of 11 monolayers were on average a fifth narrower than tunnelling spectra give on a substrate (which itself narrows them), and the ionisation energies of three dichalcogenides were within 0.15 eV of the usual values on a substrate, so that with the narrow gaps their affinities came out 0.4 to 0.6 eV too large, while wide-gap BN's ionisation energy was 1.5 eV too small. Those tests were all without HSE06."}, "notes": ["The layers touch through hydrogen atoms and may be held by hydrogen bonds, which hold none of the crystals in our tests.", "Here k is in the reciprocal vectors of the layer's cell.", "The layer's values leave out spin–orbit coupling.", "The shortest contact between the crystal's layers is O–H.", "The layer was relaxed with about 14 Å of vacuum between its images, keeping its symmetry, and wasn't tested for distortions or unstable vibrations.", "The space group and the ground state are the bulk crystal's, as are the sizes of the errors in the later notes, though their warnings about the method hold for the layer too.", "The remaining notes are on the crystal's structure and ground state.", "r²SCAN+rVV10 puts Cu's and Ag's filled d levels too high, so such a compound's gap is typically 0.6 to 1.1 eV too narrow, and can close."], "caution": "Some of these results are doubtful; see the notes after them.", "structure": {"free_layer": {"layer_group_in_its_standard_setting": "p-1", "cell": {"a": 8.055, "b": 14.744, "gamma": 104.73}, "columns": ["element", "x", "y", "height_Å"], "atoms": [["Ag", 0.5193, 0.2235, -1.225], ["Ag", 0.0394, 0.61, -0.639], ["Ag", 0.9606, 0.39, 0.639], ["Ag", 0.4807, 0.7765, 1.225], ["Zn", 0.9376, 0.8605, -0.127], ["Zn", 0.0624, 0.1395, 0.127], ["C", 0.6815, 0.6062, -2.789], ["C", 0.3826, 0.4026, -2.688], ["C", 0.5861, 0.0144, -2.115], ["C", 0.5575, 0.4301, -2.103], ["C", 0.6791, 0.5162, -2.102], ["C", 0.417, 0.0063, -1.469], ["C", 0.2646, 0.8272, -1.242], ["C", 0.2873, 0.9285, -1.111], ["C", 0.7127, 0.0715, 1.111], ["C", 0.7353, 0.1728, 1.242], ["C", 0.583, 0.9937, 1.469], ["C", 0.3209, 0.4838, 2.102], ["C", 0.4425, 0.5699, 2.103], ["C", 0.4139, 0.9856, 2.115], ["C", 0.6174, 0.5974, 2.688], ["C", 0.3185, 0.3938, 2.789], ["O", 0.5653, 0.6061, -3.626], ["O", 0.3419, 0.4599, -3.517], ["O", 0.8011, 0.6757, -2.467], ["O", 0.6185, 0.937, -2.431], ["O", 0.2815, 0.3277, -2.35], ["O", 0.6811, 0.0945, -2.263], ["O", 0.8951, 0.864, -2.204], ["O", 0.0143, 0.1593, -1.883], ["O", 0.3849, 0.797, -1.799], ["O", 0.1312, 0.7744, -0.787], ["O", 0.7582, 0.7373, -0.101], ["O", 0.2418, 0.2627, 0.101], ["O", 0.8688, 0.2256, 0.787], ["O", 0.6151, 0.203, 1.799], ["O", 0.9857, 0.8407, 1.883], ["O", 0.1049, 0.136, 2.204], ["O", 0.319, 0.9055, 2.263], ["O", 0.7185, 0.6723, 2.35], ["O", 0.3815, 0.063, 2.431], ["O", 0.1989, 0.3243, 2.467], ["O", 0.6581, 0.5401, 3.517], ["O", 0.4347, 0.3939, 3.626], ["N", 0.6223, 0.3711, -1.348], ["N", 0.8102, 0.5063, -1.334], ["N", 0.368, 0.0817, -1.037], ["N", 0.7744, 0.4181, -0.897], ["N", 0.1659, 0.9602, -0.482], ["N", 0.2163, 0.0522, -0.448], ["N", 0.7837, 0.9478, 0.448], ["N", 0.8341, 0.0398, 0.482], ["N", 0.2256, 0.5819, 0.897], ["N", 0.632, 0.9183, 1.037], ["N", 0.1898, 0.4937, 1.334], ["N", 0.3777, 0.6289, 1.348], ["H", 0.4437, 0.5252, -3.626], ["H", 0.8536, 0.8003, -2.562], ["H", 0.8083, 0.8975, -2.429], ["H", 0.0689, 0.2172, -2.334], ["H", 0.8943, 0.1364, -2.186], ["H", 0.4867, 0.8546, -2.101], ["H", 0.7697, 0.7005, -0.909], ["H", 0.2566, 0.2998, -0.728], ["H", 0.7434, 0.7002, 0.728], ["H", 0.2303, 0.2995, 0.909], ["H", 0.5133, 0.1454, 2.101], ["H", 0.1057, 0.8636, 2.186], ["H", 0.9311, 0.7828, 2.334], ["H", 0.1917, 0.1025, 2.429], ["H", 0.1464, 0.1997, 2.562], ["H", 0.5563, 0.4748, 3.626]], "relaxed_in": "r²SCAN+rVV10"}, "bulk_crystal": {"cell": {"a": 6.107, "b": 8.546, "c": 14.314, "alpha": 75.07, "beta": 89.92, "gamma": 89.53}, "sites": [["Ag", "2i", 0.1252, 0.07, 0.3923], ["Ag", "2i", 0.2087, 0.4872, 0.7592], ["Zn", "2i", 0.0411, 0.9422, 0.145], ["C", "2i", 0.1711, 0.2802, 0.0652], ["C", "2i", 0.1922, 0.2582, 0.1695], ["C", "2i", 0.2114, 0.4064, 0.984], ["C", "2i", 0.2888, 0.5731, 0.9766], ["C", "2i", 0.3728, 0.4794, 0.3901], ["C", "2i", 0.3835, 0.1566, 0.5868], ["C", "2i", 0.4625, 0.7859, 0.4949], ["C", "2i", 0.4702, 0.6549, 0.5767], ["O", "2i", 0.0436, 0.7653, 0.2686], ["O", "2i", 0.1516, 0.1226, 0.2234], ["O", "2i", 0.1902, 0.4755, 0.4382], ["O", "2i", 0.2009, 0.2326, 0.5808], ["O", "2i", 0.2485, 0.3789, 0.2027], ["O", "2i", 0.2803, 0.9855, 0.8273], ["O", "2i", 0.3136, 0.6666, 0.8951], ["O", "2i", 0.3246, 0.606, 0.0572], ["O", "2i", 0.3578, 0.8809, 0.1138], ["O", "2i", 0.4144, 0.5934, 0.32], ["O", "2i", 0.4402, 0.0391, 0.6536], ["N", "2i", 0.0924, 0.1566, 0.034], ["N", "2i", 0.0877, 0.2013, 0.9391], ["N", "2i", 0.1595, 0.3519, 0.9069], ["N", "2i", 0.1662, 0.7857, 0.5783], ["N", "2i", 0.2714, 0.8624, 0.4984], ["N", "2i", 0.283, 0.66, 0.6262], ["H", "2i", 0.0418, 0.229, 0.6733], ["H", "2i", 0.1858, 0.7112, 0.2893], ["H", "2i", 0.1839, 0.3747, 0.497], ["H", "2i", 0.3007, 0.868, 0.8571], ["H", "2i", 0.3255, 0.0035, 0.7578], ["H", "2i", 0.378, 0.7851, 0.0892], ["H", "2i", 0.4975, 0.9187, 0.1333], ["H", "2i", 0.2833, 0.4791, 0.1443]], "relaxed_in": "r²SCAN+rVV10", "starting_structure": "a measured one from the Crystallography Open Database"}}, "values": {"exfoliation_energy_meV_per_Å2": null, "exfoliation_energy_without_relaxing_the_layer_meV_per_Å2": 62.2, "layer_band_gap_eV": null, "layer_spacing_in_the_crystal_Å": 6.11, "shortest_contact_between_layers_Å": 1.6}, "ground_state": {"method": "r²SCAN+rVV10", "program": "dft", "energy_above_hull_meV_per_atom": 183, "magnetic_order": "none"}, "notes_on_the_results": {"notes": ["The state of the free layer is in doubt, since its cell was still changing at our limit on its steps. So the relaxed layer's figures are unreliable, and none is given as a value. Its structure is given as its runs left it.", "The layer changes its shape when it's freed, with atoms moving by up to 2.2 Å.", "The crystal's layers may have a better stacking, from which peeling would take more, but the search for it didn't settle.", "The layer's gap comes out indirect, with its valence top at Γ and its conduction bottom at k = (0.5, 0), but by under 0.1 eV, too little for the method to settle.", "In HSE06, by the DFT code, at the same positions and without spin–orbit coupling, the layer's gap is 4.32 eV, direct or nearly so. The crystal's gap in HSE06 is 3.80 eV."]}, "run_times": {"this_property": ["r²SCAN+rVV10 single point, 12 runs (72 atoms): from 12 s to 28 s (both of those: 30 k-points) on 16 vCPUs, summing to 3.7 min.", "r²SCAN+rVV10 relaxation in a fixed cell, 12 runs (72 atoms, 6 k-points, cell with vacuum): from 36 s (9 steps) to 1.9 min (19 steps) on 16 vCPUs, summing to 12 min.", "r²SCAN+rVV10 single point with band energies, 2 runs (72 atoms, 6 k-points, cell with vacuum): 76 s (bands at 47 k-points) and 86 s (bands at 43 k-points) on 16 vCPUs (AMD EPYC).", "HSE06 single point with band energies, 2 runs (72 atoms): 45 s (12 k-points, bands at 3 k-points) and 84 s (4 k-points, bands at 2 k-points, cell with vacuum) on 32 vCPUs (AMD EPYC).", "Together these used 6.0 vCPU-hours."]}}